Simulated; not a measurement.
{"formula": "Y2CoIrAl", "space_group": "Imm2", "property": "plasma frequency and Fermi velocity", "method": {"name": "r²SCAN", "program": "The DFT code and BoltzTraP2 26.3.1", "known_error": "In our tests on 28 metals, its plasma frequencies missed the measured ones by 13% in the median and were mostly too high, most of all in the magnets Fe and FeSn, at 1.7 and 2.6 times the measured."}, "notes": ["BoltzTraP2 interpolated the bands from 887 irreducible k-points. The sums over the Fermi surface are at 300 K, without spin–orbit coupling. The plasma frequency is Drude's, unscreened. All electrons are taken to have one mean free path λ, which isn't calculated. Correlations that make electrons heavier are left out.", "These are the figures of the magnetic order that is given, and can change much with that order.", "The remaining notes are on the crystal's structure and ground state.", "r²SCAN puts the magnetic metals Cr, Fe and Co too low in energy beside many of their compounds, so one that has been made can seem unstable, most of all where that element is among its competing phases.", "r²SCAN can give a metal moments that are too large, or that the real one lacks, and can choose the wrong order."], "structure": {"cell": {"a": 4.174, "b": 8.5, "c": 5.513}, "sites": [["Y", "4d", 0, 0.2946, 0], ["Co", "2a", 0, 0, 0.2691], ["Ir", "2a", 0, 0, 0.7154], ["Al", "2b", 0, 0.5, 0.5023]], "relaxed_in": "r²SCAN", "starting_structure": "a calculated one from the Open Quantum Materials Database"}, "values": {"plasma_frequency_eV": 3.36, "rms_fermi_velocity_1e5_m_per_s": 3.79, "resistivity_times_mean_free_path_1e-16_ohm_m2": 18.6, "lowest_plasma_frequency_eV": 2.67, "highest_plasma_frequency_eV": 4.32, "resistivity_times_mean_free_path_along_best_axis_1e-16_ohm_m2": 13.1, "resistivity_times_mean_free_path_along_worst_axis_1e-16_ohm_m2": 28.5, "spin_polarisation_of_current_percent": 49}, "ground_state": {"method": "r²SCAN", "program": "dft", "energy_above_hull_meV_per_atom": 52, "magnetic_order": "ferromagnetic"}, "notes_on_the_results": {"notes": ["The plasma frequency is 4.32 eV along a, 2.84 along b and 2.67 along c, with a root mean square of 3.36.", "The resistivity times λ is 13.1 × 10⁻¹⁶ Ω m² along a, 20.3 along b and 28.5 along c, with a harmonic mean of 18.6.", "The mean plasma frequency is 2.90 eV for the majority spin and 1.69 eV for the minority spin, which add in squares. In these sums the two spins have 0.33 and 0.26 states per eV and atom, with root-mean-square velocities of 4.38 and 2.87 × 10⁵ m/s. With one relaxation time, the current's spin polarisation is 49%, in favour of the majority spin."]}, "run_times": {"this_property": ["r²SCAN single point with band energies, 5 runs (5 atoms, 1,536 k-points, spin-polarised): from 25 s (bands at 132 k-points) to 35 s (bands at 887 k-points) on 16 vCPUs (AMD EPYC), summing to 2.7 min.", "BoltzTraP2, band interpolation and Boltzmann transport, 3 runs (5 atoms, 9 bands): from 5 s (132 irreducible k-points) to 11 s (887 irreducible k-points) on 4 vCPUs (AMD EPYC), summing to 21 s.", "Together these used 45 vCPU-minutes."]}}